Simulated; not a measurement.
{"formula": "Cs2Pr2PaSe6", "space_group": "C2/m", "property": "band gap", "method": {"name": "HSE06, without phonons or spin–orbit coupling", "program": "our DFT code", "known_error": "We have no test on such magnets, and in our tests on four magnetic dioxides of actinides HSE06 missed the measured gap by 0.3 eV on average."}, "notes": ["Real 4f levels can lie within the gap, and absorb light below it.", "HSE06 with spin–orbit coupling isn't set up here for magnets.", "Spin–orbit coupling, which is left out, splits a partly filled f shell, and may change this gap markedly.", "Coordinates of k are in the reciprocal axes of the conventional cell.", "The remaining notes are on the crystal's structure and ground state.", "Few compounds of Pa have been made, so a missing competing phase is likelier than usual.", "Pr is calculated as trivalent, with its 4f electrons held in the core, so their moment and levels are left out. Its PAW file is pslibrary's, regenerated with an added f projector that was set by agreement with VASP.", "A partly filled 5f shell has several states in r²SCAN, and a calculation can end in one that is up to 0.1 eV per atom above the lowest, with another gap and another ranking of the magnetic orders.", "r²SCAN puts the filled 5f levels of protactinium too high and the empty ones too low, so the real gap may be much wider than r²SCAN's.", "The ground state's values with spin–orbit coupling are our DFT code's without it, plus the changes that VASP finds in r²SCAN, since our DFT code can't add it with our PAW files that hold 4f electrons in the core.", "r²SCAN+rVV10 can choose the wrong magnetic order, or give one to a crystal that really has none."], "caution": "The crystal's structure or ground state is in some doubt; see the notes after the results.", "values": {"band_gap_eV": 2.01, "gap_type": "direct", "valence_top_at": "zone-boundary point k = (0, 1, 0)", "conduction_bottom_at": "zone-boundary point k = (0, 1, 0)", "least_direct_gap_eV": 2.01, "band_gap_with_spin_orbit_eV": null}, "structure": {"cell": {"a": 7.461, "b": 12.872, "c": 8.842, "beta": 106.71}, "sites": [["Cs", "4g", 0, 0.1702, 0], ["Pr", "4h", 0, 0.3337, 0.5], ["Pa", "2c", 0, 0, 0.5], ["Se", "4i", 0.2563, 0, 0.3119], ["Se", "8j", 0.225, 0.1609, 0.6884]], "relaxed_in": "r²SCAN+rVV10", "starting_structure": "a calculated one from the Alexandria database"}, "ground_state": {"method": "r²SCAN+rVV10", "program": "our DFT code", "energy_above_hull_meV_per_atom": 13, "band_gap_eV": 0.67, "band_gap_with_spin_orbit_eV": 0.58, "magnetic_order_without_4f_moments": "ferromagnetic", "kind_of_order_is_decided_in_this_method": false}, "notes_on_the_results": {"notes": ["Both edges belong to the majority spin.", "The remaining notes are on the crystal's structure and ground state.", "The ground state's moments on protactinium are the spins alone, without the orbital moments that spin–orbit coupling brings. The real moments on protactinium, and their order, may be quite different, or they may vanish.", "The magnetic order is undecided, since the lowest states are too close to rank with confidence."]}, "run_times": {"this_property": ["Our DFT code, HSE06 single point with band energies, 2 runs (11 atoms, 3×3×3 k-mesh, bands at 6 k-points, spin-polarised): 8.4 to 11 min each on 16 vCPUs (Intel Xeon).", "Our DFT code, PBEsol+U single point, 2 runs (11 atoms, 8 k-points, spin-polarised): 13 s to 3.1 min each on 4 vCPUs (Intel Xeon).", "Our DFT code, PBEsol+U search for the lowest filling of the orbitals (11 atoms, 8 k-points, spin-polarised, light settings): 28 s on 4 vCPUs (Intel Xeon).", "Together these used 5.4 vCPU-hours."]}}